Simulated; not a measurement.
{"formula": "CrGePO", "space_group": "P4/nmm", "property": "band gap", "method": {"name": "HSE06, without phonons or spin–orbit coupling", "program": "dft", "known_error": "In our tests HSE06 left no gap in two magnets that are measured to have one of about 1 eV or more."}, "notes": ["The calculation keeps the crystal's symmetry, so it could miss a gap that needs orbitals or charges to order, or atoms to pair.", "The remaining notes are on the crystal's structure and ground state.", "r²SCAN can give a metal moments that are too large, or that the real one lacks, and can choose the wrong order."], "caution": "The crystal's structure or ground state is in some doubt; see the notes after the results.", "structure": {"origin_choice": 2, "cell": {"a": 4.115, "c": 8.16}, "sites": [["Cr", "2c", 0.25, 0.25, 0.5248], ["Ge", "2a", 0.75, 0.25, 0], ["P", "2c", 0.25, 0.25, 0.8459], ["O", "2b", 0.75, 0.25, 0.5]], "relaxed_in": "r²SCAN", "starting_structure": "a calculated one from the Open Quantum Materials Database"}, "values": {"band_gap_eV": 0.0}, "ground_state": {"method": "r²SCAN", "program": "dft", "energy_above_hull_meV_per_atom": 459, "band_gap_eV": 0.0, "magnetic_order": "antiferromagnetic"}, "notes_on_the_results": {"notes": ["The remaining notes are on the crystal's structure and ground state.", "The crystal's relaxation moved far from the starting structure.", "In its magnetic order, a distortion strains the crystal by up to 0.3%, which is averaged out in the structure that is given."]}, "run_times": {"this_property": ["HSE06 single point with band energies, 2 runs (32 atoms, 45 k-points, bands at 12 k-points, spin-polarised): 1.9 to 2.2 min each on 32 vCPUs (AMD EPYC).", "PBEsol+U single point, 2 runs (32 atoms, 9 k-points, spin-polarised): 16 s each on 4 vCPUs (AMD EPYC).", "PBEsol+U search for the lowest filling of the orbitals (32 atoms, 9 k-points, spin-polarised, light settings): 66 s on 4 vCPUs (AMD EPYC).", "Together these used 2.3 vCPU-hours."]}}